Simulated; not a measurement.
{"formula": "TiP2", "space_group": "Pnma", "property": "shifts of the vibrations at Γ with pressure", "method": {"name": "harmonic modes at Γ, from force constants by perturbation theory in r²SCAN, in cells with 2% less and more volume, with the shape and atoms relaxed", "program": "The DFT code, with our own scripts for the modes and their slopes", "known_error": "In our only test on a metal, Sb, the slope was nearly twice the measured one, while in 14 insulators without moments, half of 62 measured slopes, all under 10 cm⁻¹ per GPa, were met within 0.4."}, "notes": ["A Grüneisen parameter is −d ln ν/d ln V, and a slope is that times the frequency over the bulk modulus, both at zero pressure and 0 K.", "In our tests, two codes' Grüneisen parameters differed by up to 0.15 for lines above 170 cm⁻¹, and mostly by up to 0.4 for those from 90 to 150, and none under 90 was compared. For a line near 90 cm⁻¹ that pressure softens fast, they were −5.9 and −4.4.", "In our tests on 20 non-magnetic metals in r²SCAN, 1.5 times the k-points along each axis changed the highest line's Grüneisen parameter by 3% or less in 18, and by 10 and 14% in the other two.", "The k-points can move a metal's low modes far: in our tests a denser mesh raised one by half in one metal, and made a large imaginary one real in another."], "caution": "Some of these results are doubtful; see the notes after them.", "structure": {"cell": {"a": 6.158, "b": 3.351, "c": 8.268}, "sites": [["Ti", "4c", 0.2329, 0.25, 0.166], ["P", "4c", 0.0884, 0.25, 0.8624], ["P", "4c", 0.1208, 0.25, 0.46]], "relaxed_in": "r²SCAN", "starting_structure": "a calculated one from the Materials Project"}, "values": {"highest_mode_slope_cm-1_per_GPa": 4.0, "highest_mode_gruneisen_parameter": 1.28, "least_gruneisen_parameter_of_modes_from_50_cm-1": 0.6, "modes": [{"frequency_cm-1": 123, "symmetry": "B1g", "allowed_in": "Raman", "gruneisen_parameter": 1.7, "slope_cm-1_per_GPa": 1.6, "kinetic_energy_and_motion": "Ti 54%, P 46%"}, {"frequency_cm-1": 144, "symmetry": "Au", "allowed_in": "neither Raman nor infrared", "gruneisen_parameter": 2.2, "slope_cm-1_per_GPa": 2.4, "kinetic_energy_and_motion": "P 67%, Ti 33%"}, {"frequency_cm-1": 166, "symmetry": "Ag", "allowed_in": "Raman", "gruneisen_parameter": 0.6, "slope_cm-1_per_GPa": 0.7, "kinetic_energy_and_motion": "P 52%, Ti 48%"}, {"frequency_cm-1": 170, "symmetry": "B1u", "allowed_in": "infrared", "gruneisen_parameter": 0.95, "slope_cm-1_per_GPa": 1.2, "kinetic_energy_and_motion": "P 71%, Ti 29%"}, {"frequency_cm-1": 203, "symmetry": "B3g", "allowed_in": "Raman", "gruneisen_parameter": 2.23, "slope_cm-1_per_GPa": 3.4, "kinetic_energy_and_motion": "Ti 74%, P 26%"}, {"frequency_cm-1": 212, "symmetry": "Ag", "allowed_in": "Raman", "gruneisen_parameter": 1.38, "slope_cm-1_per_GPa": 2.2, "kinetic_energy_and_motion": "Ti 63%, P 37%"}, {"frequency_cm-1": 219, "symmetry": "Au", "allowed_in": "neither Raman nor infrared", "gruneisen_parameter": 2.12, "slope_cm-1_per_GPa": 3.4, "kinetic_energy_and_motion": "P 95%"}, {"frequency_cm-1": 232, "symmetry": "B3g", "allowed_in": "Raman", "gruneisen_parameter": 2.55, "slope_cm-1_per_GPa": 4.4, "kinetic_energy_and_motion": "P 90%; stretches P–P"}, {"frequency_cm-1": 234, "symmetry": "B3u", "allowed_in": "infrared", "gruneisen_parameter": 1.89, "slope_cm-1_per_GPa": 3.3, "kinetic_energy_and_motion": "P 66%, Ti 34%; stretches P–P"}, {"frequency_cm-1": 237, "symmetry": "B2u", "allowed_in": "infrared", "gruneisen_parameter": 2.01, "slope_cm-1_per_GPa": 3.5, "kinetic_energy_and_motion": "P 95%; stretches P–P"}, {"frequency_cm-1": 247, "symmetry": "B2g", "allowed_in": "Raman", "gruneisen_parameter": 1.86, "slope_cm-1_per_GPa": 3.4, "kinetic_energy_and_motion": "Ti 53%, P 47%"}, {"frequency_cm-1": 253, "symmetry": "B1u", "allowed_in": "infrared", "gruneisen_parameter": 1.53, "slope_cm-1_per_GPa": 2.9, "kinetic_energy_and_motion": "P 69%, Ti 31%"}, {"frequency_cm-1": 260, "symmetry": "B3u", "allowed_in": "infrared", "gruneisen_parameter": 1.52, "slope_cm-1_per_GPa": 2.9, "kinetic_energy_and_motion": "P 99%"}, {"frequency_cm-1": 269, "symmetry": "B2g", "allowed_in": "Raman", "gruneisen_parameter": 2.2, "slope_cm-1_per_GPa": 4.4, "kinetic_energy_and_motion": "P 72%, Ti 28%"}, {"frequency_cm-1": 276, "symmetry": "Au", "allowed_in": "neither Raman nor infrared", "gruneisen_parameter": 2.09, "slope_cm-1_per_GPa": 4.3, "kinetic_energy_and_motion": "Ti 62%, P 38%"}, {"frequency_cm-1": 282, "symmetry": "B1g", "allowed_in": "Raman", "gruneisen_parameter": 1.66, "slope_cm-1_per_GPa": 3.5, "kinetic_energy_and_motion": "P 87%"}, {"frequency_cm-1": 287, "symmetry": "Ag", "allowed_in": "Raman", "gruneisen_parameter": 2.23, "slope_cm-1_per_GPa": 4.7, "kinetic_energy_and_motion": "P 73%, Ti 27%; stretches P–P"}, {"frequency_cm-1": 294, "symmetry": "Ag", "allowed_in": "Raman", "gruneisen_parameter": 1.39, "slope_cm-1_per_GPa": 3.0, "kinetic_energy_and_motion": "P 84%, Ti 16%"}, {"frequency_cm-1": 296, "symmetry": "B2g", "allowed_in": "Raman", "gruneisen_parameter": 1.15, "slope_cm-1_per_GPa": 2.5, "kinetic_energy_and_motion": "P 63%, Ti 37%"}, {"frequency_cm-1": 303, "symmetry": "B3u", "allowed_in": "infrared", "gruneisen_parameter": 1.47, "slope_cm-1_per_GPa": 3.3, "kinetic_energy_and_motion": "P 68%, Ti 32%"}, {"frequency_cm-1": 312, "symmetry": "B1u", "allowed_in": "infrared", "gruneisen_parameter": 1.73, "slope_cm-1_per_GPa": 4.0, "kinetic_energy_and_motion": "P 93%; stretches P–P"}, {"frequency_cm-1": 325, "symmetry": "B3u", "allowed_in": "infrared", "gruneisen_parameter": 2.08, "slope_cm-1_per_GPa": 5.0, "kinetic_energy_and_motion": "P 54%, Ti 46%"}, {"frequency_cm-1": 328, "symmetry": "B2u", "allowed_in": "infrared", "gruneisen_parameter": 1.85, "slope_cm-1_per_GPa": 4.5, "kinetic_energy_and_motion": "Ti 51%, P 49%"}, {"frequency_cm-1": 329, "symmetry": "B1g", "allowed_in": "Raman", "gruneisen_parameter": 2.1, "slope_cm-1_per_GPa": 5.1, "kinetic_energy_and_motion": "P 67%, Ti 33%; stretches P–P"}, {"frequency_cm-1": 332, "symmetry": "B2g", "allowed_in": "Raman", "gruneisen_parameter": 1.5, "slope_cm-1_per_GPa": 3.7, "kinetic_energy_and_motion": "Ti 69%, P 31%"}, {"frequency_cm-1": 335, "symmetry": "B3g", "allowed_in": "Raman", "gruneisen_parameter": 1.72, "slope_cm-1_per_GPa": 4.3, "kinetic_energy_and_motion": "P 84%, Ti 16%; stretches P–P"}, {"frequency_cm-1": 341, "symmetry": "B1u", "allowed_in": "infrared", "gruneisen_parameter": 1.48, "slope_cm-1_per_GPa": 3.7, "kinetic_energy_and_motion": "P 63%, Ti 37%"}, {"frequency_cm-1": 352, "symmetry": "B2g", "allowed_in": "Raman", "gruneisen_parameter": 1.34, "slope_cm-1_per_GPa": 3.5, "kinetic_energy_and_motion": "P 93%"}, {"frequency_cm-1": 362, "symmetry": "Ag", "allowed_in": "Raman", "gruneisen_parameter": 1.63, "slope_cm-1_per_GPa": 4.4, "kinetic_energy_and_motion": "P 78%, Ti 22%; stretches P–P"}, {"frequency_cm-1": 365, "symmetry": "B3u", "allowed_in": "infrared", "gruneisen_parameter": 1.54, "slope_cm-1_per_GPa": 4.1, "kinetic_energy_and_motion": "P 55%, Ti 45%"}, {"frequency_cm-1": 393, "symmetry": "B2g", "allowed_in": "Raman", "gruneisen_parameter": 1.18, "slope_cm-1_per_GPa": 3.4, "kinetic_energy_and_motion": "P 94%; stretches P–P"}, {"frequency_cm-1": 414, "symmetry": "B1u", "allowed_in": "infrared", "gruneisen_parameter": 1.69, "slope_cm-1_per_GPa": 5.2, "kinetic_energy_and_motion": "Ti 52%, P 48%"}, {"frequency_cm-1": 426, "symmetry": "Ag", "allowed_in": "Raman", "gruneisen_parameter": 1.28, "slope_cm-1_per_GPa": 4.0, "kinetic_energy_and_motion": "P 75%, Ti 25%; stretches P–P"}], "bulk_modulus_GPa": 135, "percent_change_of_axes_for_1_percent_of_volume": {"a": 0.38, "b": 0.35, "c": 0.27}}, "ground_state": {"method": "r²SCAN", "program": "dft", "energy_above_hull_meV_per_atom": 0, "magnetic_order": "none"}, "notes_on_the_results": {"notes": ["If it's really a metal, free electrons largely hide the infrared lines.", "A separate calculation of its harmonic spectrum, by frozen waves, found no imaginary mode at its own wavevectors."]}, "run_times": {"this_property": ["r²SCAN relaxation in a fixed cell, 8 runs (12 atoms, 528 k-points): from 12 s (3 steps) to 23 s (4 steps) on 16 vCPUs (AMD EPYC), summing to 2.2 min.", "r²SCAN DFPT Γ-point phonons with their ground state, 3 runs (12 atoms, 528 k-points): 10 to 11 min each on 16 vCPUs (AMD EPYC), summing to 32 min.", "Together these used 9.1 vCPU-hours."]}}